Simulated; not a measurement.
{"material": "amorphous Ga₀.₇Al₀.₃O₁.₅ on Ge", "family": "amorphous insulators on silicon, germanium and other cubic channels", "design": {"channel": "Ge", "host": "Ga", "guest": "Al", "share": 0.3, "nitrogen": 0}, "what": "one cell of amorphous Ga₀.₇Al₀.₃O₁.₅", "formula": "Al15Ga35O75", "method": "Quenched from the melt with the learned potential PET-MAD, which also gave the vibrations, and relaxed with its cell in r²SCAN (our DFT code). The gap with vibrations is from one snapshot, so its difference from the gap at rest is noisy. A gap is at Γ. It passes over one filled level for every 20 anions, and up to as many empty ones that are spread over fewer than ten atoms. The optical permittivity is from r²SCAN in VASP.", "check_against_measurements": {"summary": "This method failed its check, against internal photoemission from one group on 12 channels and photoemission from seven groups on silicon. Between channels, a change in the insulator's conduction edge over the channel's valence edge was 0.68 eV off (root mean square), where 0.5 was allowed and predicting no change gives 0.70. A change of insulator was 0.69 eV off for electrons, against 0.64, and 0.87 for holes, against 0.92. Without silica, both were about twice as far off as predicting no change. Against internal photoemission, the conduction edges of insulators other than silica lay 0.5 eV too low on silicon, on average, and 0.5 eV too high on germanium. Barriers for holes were 0.7 eV too high on average, and Al₂O₃'s and HfO₂'s on silicon 0.9 to 2.3 eV too high. Nine of the alloy channels weren't compared, SiGe among them. The channel's gap, which the barrier for electrons subtracts, is unchecked, as are the density, the permittivity and the bonds.", "properties": {}}, "caveats": ["By our own rule, a cell is partly crystallised if its cations' strongest Bragg peak is over half a perfect crystal's. Glassy ones have 0.15 to 0.4 of it, and some lie between.", "The hybrid's gaps of these glasses can miss those of real films by about 2 eV either way. Silica's is 9.9 eV against a measured 8.9 (Afanas'ev and Stesmans, 2000)."], "quench_ps": 14.4, "partly_crystallised": false, "density_g_cm3": 4.267, "optical_permittivity_zz": 3.076, "gap_ev": {"r2scan": 3.116, "hse06": 4.26, "dielectric_dependent_pbe0": 5.755, "dielectric_dependent_pbe0_with_vibrations": 5.456}, "cations": {"Al": {"anions_around": 4.467, "median_bond_angstrom": 1.801}, "Ga": {"anions_around": 4.457, "median_bond_angstrom": 1.884}}, "largest_force_left_ev_angstrom": 0.023, "structure_from_learned_potential": {"lattice_angstrom": [[11.633, 0.0, 0.0], [0.0, 11.633, 0.0], [0.0, 0.0, 11.633]], "sites_fractional": [["O", 0.2712, 0.616, 0.3077], ["O", 0.4087, 0.5836, 0.5029], ["Ga", 0.9507, 0.0166, 0.6134], ["O", 0.1242, 0.5541, 0.9753], ["Ga", 0.3808, 0.9341, 0.2708], ["O", 0.0897, 0.6638, 0.1783], ["O", 0.975, 0.8669, 0.5541], ["Al", 0.563, 0.8865, 0.9061], ["Al", 0.4754, 0.6712, 0.6029], ["O", 0.9515, 0.441, 0.8218], ["O", 0.7298, 0.2322, 0.9044], ["O", 0.2477, 0.3549, 0.5817], ["Ga", 0.654, 0.7569, 0.7296], ["Al", 0.9276, 0.3065, 0.7465], ["O", 0.5406, 0.8826, 0.7552], ["Al", 0.4907, 0.0623, 0.0946], ["O", 0.1191, 0.5183, 0.4762], ["Ga", 0.9291, 0.7237, 0.2114], ["O", 0.9914, 0.6074, 0.6711], ["Al", 0.0635, 0.6978, 0.0126], ["O", 0.5231, 0.4869, 0.2336], ["O", 0.2018, 0.7731, 0.0093], ["O", 0.7244, 0.0918, 0.3409], ["Ga", 0.3151, 0.7089, 0.4406], ["O", 0.934, 0.683, 0.9285], ["O", 0.6276, 0.1389, 0.6691], ["Al", 0.7943, 0.2223, 0.347], ["O", 0.1371, 0.4406, 0.2902], ["O", 0.6917, 0.3249, 0.2977], ["O", 0.402, 0.5683, 0.9094], ["O", 0.7056, 0.5641, 0.3247], ["Al", 0.7259, 0.2082, 0.7561], ["Ga", 0.1075, 0.8674, 0.3331], ["O", 0.5573, 0.0106, 0.4741], ["O", 0.0097, 0.3337, 0.6221], ["O", 0.9781, 0.8228, 0.0879], ["Al", 0.6788, 0.9765, 0.2573], ["Ga", 0.9495, 0.2242, 0.1322], ["O", 0.5692, 0.189, 0.1112], ["O", 0.4513, 0.2405, 0.5364], ["Ga", 0.8944, 0.5903, 0.8063], ["O", 0.8656, 0.1493, 0.7194], ["Ga", 0.5713, 0.852, 0.4442], ["Ga", 0.0634, 0.3988, 0.9239], ["O", 0.7554, 0.9772, 0.1288], ["O", 0.384, 0.042, 0.6197], ["Ga", 0.3946, 0.9009, 0.688], ["O", 0.3608, 0.7732, 0.6033], ["Ga", 0.0726, 0.148, 0.3491], ["O", 0.0012, 0.242, 0.8679], ["Ga", 0.365, 0.4992, 0.2432], ["O", 0.792, 0.2113, 0.1179], ["Ga", 0.2911, 0.3198, 0.7439], ["Ga", 0.603, 0.4453, 0.3609], ["O", 0.5749, 0.3814, 0.8467], ["O", 0.6927, 0.4241, 0.0833], ["O", 0.4314, 0.8137, 0.3752], ["O", 0.1762, 0.0236, 0.9621], ["O", 0.5757, 0.0208, 0.9716], ["O", 0.1598, 0.2515, 0.4229], ["O", 0.3357, 0.0601, 0.3502], ["Ga", 0.2906, 0.9011, 0.9695], ["Ga", 0.7623, 0.6851, 0.9786], ["O", 0.1545, 0.2041, 0.1921], ["O", 0.8044, 0.9831, 0.5386], ["O", 0.8356, 0.0171, 0.9317], ["Ga", 0.9188, 0.7357, 0.6147], ["Ga", 0.4937, 0.4982, 0.7968], ["O", 0.7998, 0.6654, 0.1344], ["O", 0.7757, 0.3478, 0.7115], ["O", 0.9969, 0.0814, 0.0816], ["Ga", 0.2442, 0.7153, 0.1635], ["Ga", 0.9464, 0.0955, 0.8552], ["O", 0.589, 0.4274, 0.5149], ["Al", 0.4103, 0.4016, 0.5347], ["Ga", 0.0033, 0.4836, 0.5727], ["Ga", 0.4179, 0.0977, 0.4707], ["O", 0.3544, 0.4038, 0.3834], ["O", 0.0247, 0.3547, 0.0748], ["O", 0.532, 0.9713, 0.2132], ["O", 0.4062, 0.432, 0.6874], ["Ga", 0.7163, 0.1044, 0.0111], ["O", 0.7055, 0.8625, 0.3553], ["O", 0.0365, 0.1041, 0.5139], ["Al", 0.6669, 0.2928, 0.152], ["Ga", 0.1859, 0.0505, 0.8005], ["O", 0.5974, 0.7573, 0.5655], ["Ga", 0.4707, 0.1672, 0.6829], ["Ga", 0.7028, 0.4046, 0.9245], ["O", 0.3445, 0.011, 0.0981], ["O", 0.1529, 0.745, 0.4208], ["O", 0.9508, 0.6056, 0.3249], ["Ga", 0.2749, 0.4999, 0.9737], ["O", 0.7678, 0.2361, 0.497], ["O", 0.2936, 0.9315, 0.8072], ["O", 0.8254, 0.7182, 0.4855], ["O", 0.0341, 0.0026, 0.7589], ["O", 0.9373, 0.2229, 0.2959], ["O", 0.9423, 0.8486, 0.318], ["O", 0.7572, 0.5501, 0.8865], ["O", 0.1053, 0.0132, 0.275], ["Ga", 0.1267, 0.2272, 0.5776], ["Al", 0.2054, 0.3954, 0.4264], ["Al", 0.1078, 0.5911, 0.3329], ["O", 0.3687, 0.6324, 0.1194], ["Ga", 0.1594, 0.357, 0.1639], ["O", 0.4404, 0.8191, 0.9694], ["O", 0.8482, 0.4784, 0.5085], ["O", 0.3957, 0.2164, 0.8043], ["O", 0.5456, 0.6331, 0.7318], ["O", 0.2964, 0.4188, 0.1133], ["O", 0.1881, 0.1832, 0.7165], ["O", 0.6015, 0.6483, 0.0474], ["Al", 0.8276, 0.5909, 0.4076], ["Al", 0.8449, 0.8641, 0.439], ["O", 0.2461, 0.854, 0.2342], ["O", 0.8062, 0.7148, 0.723], ["Al", 0.4596, 0.6718, 0.0083], ["Ga", 0.6905, 0.0905, 0.5149], ["Ga", 0.1629, 0.0646, 0.1189], ["Ga", 0.6653, 0.5658, 0.1656], ["Ga", 0.9003, 0.9547, 0.0688], ["Ga", 0.7346, 0.3773, 0.5626], ["O", 0.6835, 0.7964, 0.8944], ["O", 0.2178, 0.3843, 0.8732]]}, "structure_after_r2scan": {"lattice_angstrom": [[10.961, -0.154, 0.09], [-0.154, 11.779, -0.046], [0.09, -0.046, 12.195]], "sites_fractional": [["O", 0.2784, 0.6382, 0.2931], ["O", 0.4127, 0.5972, 0.486], ["Ga", 0.9611, 0.0163, 0.6118], ["O", 0.1127, 0.555, 0.9786], ["Ga", 0.3741, 0.9398, 0.2951], ["O", 0.0865, 0.6627, 0.1742], ["O", 0.9822, 0.8684, 0.5434], ["Al", 0.5783, 0.8858, 0.9045], ["Al", 0.4738, 0.6679, 0.5965], ["O", 0.962, 0.4524, 0.8163], ["O", 0.7149, 0.2359, 0.9008], ["O", 0.2566, 0.3759, 0.5603], ["Ga", 0.6558, 0.7515, 0.7309], ["Al", 0.9346, 0.3181, 0.7456], ["O", 0.5456, 0.8788, 0.7619], ["Al", 0.4844, 0.0572, 0.0852], ["O", 0.1263, 0.5121, 0.4466], ["Ga", 0.9229, 0.7155, 0.2118], ["O", 0.0057, 0.6103, 0.6573], ["Al", 0.0512, 0.6969, 0.0136], ["O", 0.5098, 0.493, 0.2286], ["O", 0.1899, 0.7847, 0.0123], ["O", 0.7085, 0.0937, 0.3455], ["Ga", 0.313, 0.7068, 0.4337], ["O", 0.928, 0.6834, 0.9206], ["O", 0.6327, 0.1255, 0.6791], ["Al", 0.7757, 0.2281, 0.3497], ["O", 0.2063, 0.4407, 0.2698], ["O", 0.6673, 0.3207, 0.2964], ["O", 0.3948, 0.5936, 0.8919], ["O", 0.6915, 0.5527, 0.3311], ["Al", 0.733, 0.2036, 0.7604], ["Ga", 0.099, 0.8735, 0.349], ["O", 0.5472, 0.0073, 0.496], ["O", 0.0127, 0.3493, 0.6213], ["O", 0.9612, 0.8152, 0.0863], ["Al", 0.6735, 0.9796, 0.2589], ["Ga", 0.9518, 0.2189, 0.1475], ["O", 0.5565, 0.1872, 0.1044], ["O", 0.4429, 0.2154, 0.5651], ["Ga", 0.8963, 0.5926, 0.7982], ["O", 0.8785, 0.1531, 0.7271], ["Ga", 0.571, 0.8555, 0.458], ["Ga", 0.0536, 0.3979, 0.9328], ["O", 0.7561, 0.9813, 0.1363], ["O", 0.359, 0.0225, 0.6411], ["Ga", 0.389, 0.8801, 0.701], ["O", 0.3512, 0.7608, 0.6168], ["Ga", 0.0552, 0.1503, 0.3796], ["O", 0.9915, 0.2594, 0.8705], ["Ga", 0.3528, 0.5242, 0.2052], ["O", 0.7902, 0.214, 0.1151], ["Ga", 0.3055, 0.3038, 0.781], ["Ga", 0.5613, 0.4398, 0.3661], ["O", 0.5314, 0.3945, 0.8912], ["O", 0.6903, 0.4175, 0.0868], ["O", 0.426, 0.8234, 0.387], ["O", 0.1419, 0.0811, 0.9185], ["O", 0.5861, 0.0162, 0.9728], ["O", 0.1588, 0.2648, 0.4131], ["O", 0.3116, 0.0493, 0.381], ["Ga", 0.298, 0.8887, 0.9586], ["Ga", 0.7602, 0.6684, 0.9796], ["O", 0.2309, 0.1969, 0.1652], ["O", 0.8081, 0.9843, 0.5338], ["O", 0.8591, 0.0326, 0.944], ["Ga", 0.928, 0.7327, 0.6018], ["Ga", 0.4928, 0.5011, 0.798], ["O", 0.8049, 0.6409, 0.13], ["O", 0.7702, 0.3436, 0.7098], ["O", 0.017, 0.0788, 0.1111], ["Ga", 0.2375, 0.7394, 0.1615], ["Ga", 0.9796, 0.1006, 0.8527], ["O", 0.5854, 0.4196, 0.5235], ["Al", 0.4215, 0.3681, 0.5526], ["Ga", 0.0179, 0.4904, 0.56], ["Ga", 0.3975, 0.0806, 0.4971], ["O", 0.403, 0.382, 0.4028], ["O", 0.0423, 0.3392, 0.0833], ["O", 0.5136, 0.9776, 0.2103], ["O", 0.4165, 0.3989, 0.7024], ["Ga", 0.7244, 0.1139, 0.0065], ["O", 0.6983, 0.8693, 0.3578], ["O", 0.0389, 0.1272, 0.5319], ["Al", 0.6553, 0.2904, 0.1549], ["Ga", 0.2163, 0.0637, 0.7767], ["O", 0.5989, 0.7657, 0.5736], ["Ga", 0.4693, 0.1399, 0.6984], ["Ga", 0.6853, 0.3995, 0.9344], ["O", 0.3309, 0.0135, 0.0509], ["O", 0.1468, 0.7418, 0.4162], ["O", 0.9474, 0.5956, 0.3205], ["Ga", 0.2724, 0.5124, 0.9631], ["O", 0.7612, 0.2375, 0.4951], ["O", 0.2862, 0.9225, 0.815], ["O", 0.8239, 0.715, 0.4821], ["O", 0.0512, 0.0068, 0.7404], ["O", 0.9303, 0.2294, 0.3012], ["O", 0.9342, 0.8302, 0.3156], ["O", 0.7483, 0.5395, 0.8816], ["O", 0.0551, 0.0134, 0.3264], ["Ga", 0.1394, 0.2554, 0.573], ["Al", 0.2374, 0.3979, 0.4125], ["Al", 0.1118, 0.5972, 0.3242], ["O", 0.3552, 0.6489, 0.1016], ["Ga", 0.1957, 0.3422, 0.1511], ["O", 0.4498, 0.8202, 0.9696], ["O", 0.8509, 0.4802, 0.5074], ["O", 0.3816, 0.1684, 0.8208], ["O", 0.5499, 0.6196, 0.7142], ["O", 0.3156, 0.4294, 0.0824], ["O", 0.1956, 0.2058, 0.7072], ["O", 0.601, 0.6378, 0.0504], ["Al", 0.8204, 0.5854, 0.408], ["Al", 0.8452, 0.8616, 0.4368], ["O", 0.2353, 0.874, 0.2358], ["O", 0.8149, 0.7114, 0.7153], ["Al", 0.4635, 0.6752, 0.9993], ["Ga", 0.6913, 0.0909, 0.5182], ["Ga", 0.1826, 0.0978, 0.0629], ["Ga", 0.6612, 0.5541, 0.1715], ["Ga", 0.9079, 0.9583, 0.0761], ["Ga", 0.7369, 0.3762, 0.5655], ["O", 0.6854, 0.7799, 0.8916], ["O", 0.2196, 0.3871, 0.8793]]}, "run_times": ["r²SCAN and HSE06 on the channel's crystal in our DFT code (8 atoms): 44 s on 16 vCPUs (Intel Xeon).", "melt, quench and vibrations of the glass with PET-MAD, 6 runs (125 atoms): 1,262 to 3,240 s each on 4 vCPUs (AMD EPYC, Intel Xeon).", "r²SCAN relaxation of the glass in our DFT code, 6 runs (125 atoms): 113 to 561 s each on 16 vCPUs (AMD EPYC, Intel Xeon).", "levels of the glass in our DFT code, once with HSE06 and twice with dielectric-dependent PBE0, 6 runs (125 atoms): 274 to 1,217 s each on 16 vCPUs (AMD EPYC, Intel Xeon).", "melt and quench of the insulator on the channel with PET-MAD, 10 runs (254 atoms): 747 to 1,841 s each on 16 vCPUs (AMD EPYC, Intel Xeon).", "r²SCAN relaxation of the stack in our DFT code, 10 runs (254 atoms): 224 to 431 s each on 16 vCPUs (AMD EPYC, Intel Xeon)."]}